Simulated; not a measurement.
{"property": "migration barrier of a dopant or an impurity", "host": "Ga2O3", "host_structure": "β-phase", "guest": "Sn", "defect": "interstitial Sn", "charge": 4, "unpaired_electrons": 0, "choice_of_charge": "A rough first look in r²SCAN tried the charges +4, +2 and 0. This one was taken as the lowest of those over part of the gap. It needn't be the stable one at a given Fermi level.", "definition": "The highest point of the lowest path that was found on which the guest can travel without end in at least one direction, counted from the defect's lowest form (a form is a relaxed local minimum), at a fixed charge and spin. As for diffusion in equilibrium, the path needn't pass through that form, though a guest that starts there has to get out of it first. The guest may take a host atom's site while that atom stays beside it (within 3.3 Å for the lowest form, unless the path has a lower one, and about 4.5 Å on the way, or 0.3 Å more in the larger cell). It leaves out the energy to form the defect, and any trapping at others.", "method": "Plane-wave PAW DFT in our DFT code, on the host's r²SCAN lattice, with the supercell fixed and all atoms free. Forms were relaxed from many starts and joined by climbing-image elastic bands, in r²SCAN at 420 eV, in 90 sites with one mean-value k-point. The search then went on from its low forms and hops in 240 sites with one mean-value k-point. In all it took 278 relaxations and 240 bands in r²SCAN. r²SCAN's barrier is from single points on the deciding structures, at 520 eV with 2×2×2 k-points. HSE06's adds to each of those the change from r²SCAN to HSE06 in the 90-site cell, where both relaxed the forms and the bands. HSE06 had no search of its own. The barrier has no spin polarisation. Single points at 420 eV, with the searches' k-points, then tested the lowest form and the highest saddle against r²SCAN's triplet and, if that lay under 2.5 eV above, against a start with opposite spins. Warnings about magnetism can come from those. A charged cell has a uniform background, and no correction, which would nearly cancel in a barrier. There is no zero-point, thermal, spin–orbit or added dispersion term.", "known_errors": "Against measured barriers of interstitials, r²SCAN missed 13 in covalent semiconductors, mostly silicon, by 0.11 eV on average (at worst 0.75 too low); 5 of H, Li and He in TiO₂, SnO₂ and In₂O₃ by 0.42 eV on average (at worst 1.15 too low); and 10 loosely measured ones, most in nitrides, by 0.43 eV on average (at worst 1.15 too low). HSE06 did about as well. None was of a halogen or in HfO₂, ZrO₂ or Al₂O₃, and a measured barrier can include trapping or be along a harder direction. The search can miss a lower form or path. A second one, with other random starts and twice the effort, moved 3 of 97 barriers by over 0.1 eV. VASP, on the same structures, came within 0.02 eV of 18 r²SCAN barriers of closed-shell defects in hosts with a gap, on average, and 0.11 at worst.", "doubts": ["Some of these results are doubtful; see the notes after them."], "migration_barrier_eV": {"r2SCAN": 1.11, "HSE06": 1.05}, "r2SCAN_barrier_is_for_travel": "along [0 0 1]", "directions": {"about": "These are r²SCAN's as relaxed, and those by extent count from form A. Directions and planes are in the conventional cell, and stand for their equivalents, which together may span more dimensions than one path does. All but the lowest had a lighter search, and so are upper bounds.", "r2SCAN_barriers_by_extent_of_travel_eV": {"along [0 0 1]": 1.11, "within the (1 0 0) plane": 2.13, "in all three dimensions": 2.27}, "if_it_never_rests_on_a_host_site": {"r2SCAN_barrier_eV": 1.07, "from_a_form_whose_r2SCAN_energy_is_eV": 0.04, "which_is": "Sn between the sites. Nearest to the guest are 6 O at 2.03 to 2.05 Å."}}, "path": {"about": "Structures and energies here are r²SCAN's as relaxed, before the final single points, and energies count from form A. A letter stands for all of a form's copies by symmetry, and a hop may be taken either way. Up to five of the lowest forms are listed, with those on the path. Other atoms than those named may lie well off their sites.", "forms": {"A": {"r2SCAN_energy_eV": 0.0, "is": "Sn on a site of Ga, with a displaced Ga atom 3.0 Å from it. Nearest to the guest are 6 O at 1.99 to 2.15 Å."}, "B": {"r2SCAN_energy_eV": 0.04, "is": "Sn between the sites. Nearest to the guest are 6 O at 2.03 to 2.05 Å."}, "C": {"r2SCAN_energy_eV": 0.34, "is": "Sn on a site of Ga, with a displaced Ga atom 3.0 Å from it. Nearest to the guest are 6 O at 2.01 to 2.14 Å."}, "D": {"r2SCAN_energy_eV": 0.36, "is": "Sn on a site of Ga, with a displaced Ga atom 2.9 Å from it. Nearest to the guest are 6 O at 2.02 to 2.14 Å."}, "E": {"r2SCAN_energy_eV": 0.37, "is": "Sn on a site of Ga, with a displaced Ga atom 3.3 Å from it. Nearest to the guest are 6 O at 2.03 to 2.11 Å."}, "F": {"r2SCAN_energy_eV": 0.47, "is": "Sn between the sites. Nearest to the guest are 6 O at 1.99 to 2.10 Å."}, "G": {"r2SCAN_energy_eV": 0.51, "is": "Sn between the sites. Nearest to the guest are 6 O at 2.03 Å."}, "H": {"r2SCAN_energy_eV": 0.8, "is": "Sn between the sites, with a displaced Ga atom 3.0 Å from it. Nearest to the guest are 6 O at 1.94 to 2.24 Å."}, "I": {"r2SCAN_energy_eV": 0.85, "is": "Sn 0.8 Å from a site of Ga, with a displaced Ga atom 2.8 Å from it. Nearest to the guest are 5 O at 1.90 to 2.20 Å."}, "J": {"r2SCAN_energy_eV": 0.96, "is": "Sn between the sites, with a displaced Ga atom 3.0 Å from it. Nearest to the guest are 4 O at 1.94 to 2.07 Å and 2 O at 2.30 Å."}}, "hops": [{"hop": 1, "between": ["F", "B"], "largest_moves": "Ga by 0.9 Å", "r2SCAN_energies_along_it_eV": [0.47, 0.51, 0.37, 0.1, 0.04]}, {"hop": 2, "between": ["F", "H"], "largest_moves": "Ga by 1.0 Å", "r2SCAN_energies_along_it_eV": [0.47, 0.59, 0.86, 0.8, 0.8]}, {"hop": 3, "between": ["I", "H"], "largest_moves": "Sn by 1.1 Å", "r2SCAN_energies_along_it_eV": [0.85, 0.88, 0.97, 0.88, 0.8]}, {"hop": 4, "between": ["J", "I"], "largest_moves": "Sn by 0.8 Å", "r2SCAN_energies_along_it_eV": [0.96, 1.02, 0.97, 0.88, 0.85]}, {"hop": 5, "between": ["G", "J"], "largest_moves": "Ga by 1.5 Å and Sn by 0.6 Å", "r2SCAN_energies_along_it_eV": [0.51, 0.67, 0.86, 0.83, 1.11, 0.98, 0.96], "is_the_highest": true}], "a_sequence_of_hops_that_repeats": [1, 2, 3, 4, 5, 5, 4, 3, 2, 1], "at_the_highest_saddle": "Nearest to the guest are 6 O at 1.96 to 2.18 Å.", "r2SCAN_top_of_the_lowest_path_found_that_passes_through_A_as_relaxed_eV": 2.27}, "r2SCAN_as_relaxed_by_sites_in_the_supercell_eV": {"90": 0.99, "240": 1.11, "90, for the larger cell's form and saddle": 0.75}, "structures": {"about": "The cells are the host's r²SCAN ones. The atoms are those within 4.5 Å of the guest, in Å from it, as r²SCAN relaxed them. The saddle needn't lie beside the lowest form.", "space_group": "C2/m (12)", "conventional_cell_ang": [[12.255, 0.0, 0.0], [0.0, 3.039, 0.0], [-1.386, 0.0, 5.64]], "supercell_ang": [[13.641, 0.0, -5.64], [-2.772, 9.117, 11.281], [-2.772, -9.117, 11.281]], "lowest_form": ["Sn 0.00 0.00 0.00", "O 0.33 1.60 -1.13", "O 0.38 -1.63 -1.12", "O -2.00 -0.13 -0.16", "O 1.91 -0.06 0.82", "O -0.21 1.49 1.52", "O -0.29 -1.55 1.46", "Ga -2.29 -1.66 1.04", "Ga -0.08 3.10 0.09", "Ga 1.68 1.55 2.20", "Ga 0.02 -3.20 0.01", "O -1.16 -0.02 -3.05", "Ga 1.88 -1.64 2.13", "Ga -0.22 -1.58 -2.88", "Ga -0.20 1.53 -2.92", "Ga 3.27 -0.02 -0.53", "Ga -2.97 1.43 -0.50", "Ga -0.70 -1.00 3.18", "O -2.33 -0.15 2.52", "O 2.70 -0.02 -2.26", "O 1.10 -0.16 3.36", "O -1.98 2.96 -0.22", "O -1.89 -3.03 -0.20", "O 1.82 3.00 0.79", "Ga -1.62 1.56 2.81", "O 1.85 -3.05 0.77", "O -3.44 1.45 -2.26", "O -3.37 -1.55 -2.38", "Ga 3.16 3.02 -0.52", "O 4.17 1.52 -0.19", "O 4.19 -1.56 -0.20", "Ga 3.21 -3.08 -0.53"], "highest_saddle": ["Sn 0.00 0.00 0.00", "O 0.16 1.52 -1.24", "O 0.16 -1.54 -1.22", "O 1.76 -0.04 0.92", "O -2.02 -0.02 -0.40", "O -0.64 1.28 1.56", "O -0.70 -1.38 1.54", "Ga -2.26 -0.21 1.40", "Ga -1.77 1.62 -1.69", "Ga -1.75 -1.66 -1.70", "Ga 1.34 1.57 2.26", "Ga 3.04 -0.03 -0.40", "Ga 1.38 -1.61 2.26", "O -1.55 -0.02 -2.92", "Ga 1.22 3.00 -0.87", "Ga 1.21 -3.03 -0.87", "O 1.61 2.93 0.93", "O 1.58 -2.98 0.94", "O 2.84 -0.02 -2.21", "Ga -1.57 2.94 1.41", "O 1.15 -0.03 3.44", "O -2.07 3.00 -0.36", "O -2.06 -3.06 -0.38", "Ga -1.58 -3.08 1.39", "Ga -0.17 -0.02 -4.19", "O -3.06 0.00 2.94", "O 0.81 1.50 -3.88", "O 0.81 -1.53 -3.88", "O 4.05 1.50 -0.20", "O 4.06 -1.55 -0.19", "O 2.58 2.95 -2.15", "O 2.58 -2.99 -2.14", "O -3.62 1.50 -2.20", "O -3.61 -1.54 -2.20"]}, "notes_on_the_results": {"doubts": ["r²SCAN's barrier changed by +0.36 eV from the smaller supercell to the larger, so it may not be converged in the cell's size.", "In r²SCAN a form with the displaced host atom further from the guest, or the host further rearranged, lies up to 0.5 eV below the lowest compact form. It isn't the zero here, so the barrier may be too low by that much, or the defect may break up before it travels."]}, "warnings_in_any_run_including_those_set_aside": {"cutoff_below_recommended": "The cutoff of 420 eV is below the recommended 500 eV.", "neb_end_point": "The last end point is at least 0.269 eV higher than another geometry on the same side of the energy maximum, so the barrier from this end point is underestimated.", "barrier_in_doubt": "The path is highest at an end point, so it has no barrier, to the accuracy of force_tolerance.", "lost_moment": "An atom or the cell lost its initial magnetic moment."}, "run_times": ["a first look at one charge, with several r²SCAN relaxations side by side, in our DFT code (91 atoms): 224 s on 16 vCPUs (AMD EPYC).", "a stretch of the search, which is many r²SCAN relaxations and elastic bands, in our DFT code, 7 runs (91 to 241 atoms): 1,520 to 6,470 s each on 16 vCPUs (AMD EPYC).", "r²SCAN single point, in our DFT code, 2 runs (91 atoms): 19 to 20 s each on 16 vCPUs (AMD EPYC).", "r²SCAN single point, at the higher cutoff and on the finer mesh, in our DFT code, 5 runs (241 atoms): 223 to 299 s each on 16 vCPUs (AMD EPYC).", "relaxations in r²SCAN and then in HSE06, in our DFT code, 2 runs (91 atoms): 79 to 101 s each on 16 vCPUs (AMD EPYC).", "elastic bands in r²SCAN and then in HSE06, with their ends' relaxations, in our DFT code, 3 runs (91 atoms): 316 to 381 s each on 16 vCPUs (AMD EPYC).", "HSE06 single point, in our DFT code (91 atoms): 60 s on 16 vCPUs (AMD EPYC).", "r²SCAN single points that test a closed shell against spin-polarised states, in our DFT code, 3 runs (91 to 241 atoms): 56 to 293 s each on 16 vCPUs (AMD EPYC)."]}